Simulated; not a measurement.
{"material": "amorphous Ga₅₀Hf₅₀ oxide", "nominal_atomic_percent": {"Ga": 18.18, "Hf": 18.18, "O": 63.64}, "how_its_cells_were_made": "The learned potential PET-MAD-S 1.6 cooled 6 melts of about 99 atoms (starting temperature 4100 to 4500 K) at 91 to 99 K/ps, with its pressure corrected to DFT's, to 45% of their starting temperature, and then to 300 K in a few ps. VASP, in r²SCAN+rVV10 without spin, then relaxed each glass's atoms and volume at 0 K. Springs kept the hot anions from pairing. So fast a quench leaves more disorder than a real glass has, and the composition may really crystallise or unmix.", "cell": "Number 5 of 6. One cell's values scatter about the glass's.", "atoms_in_the_cell": {"Ga": 18, "Hf": 18, "O": 63}, "structure": {"method": "A learned potential's quench, last relaxed in r²SCAN+rVV10 by our DFT code.", "cubic_cell_side_angstrom": 10.572, "positions_angstrom": {"Ga": [[1.83, 2.94, 10.05], [2.68, 6.63, 7.76], [0.97, 7.05, 5.1], [6.76, 2.34, 7.57], [7.61, 3.69, 2.5], [7.52, 0.36, 4.3], [9.71, 9.54, 5.64], [10.28, 2.2, 4.57], [4.61, 0.38, 7.57], [10.18, 5.05, 3.22], [5.87, 2.59, 4.58], [4.77, 10.42, 3.4], [4.41, 0.83, 0.16], [5.16, 5.27, 4.84], [0.26, 8.6, 2.5], [0.83, 3.88, 7.09], [4.16, 3.85, 7.45], [10.5, 0.59, 0.27]], "Hf": [[2.77, 9.43, 5.33], [8.52, 3.93, 10.52], [5.04, 8.24, 9.45], [2.24, 9.1, 10.5], [7.23, 0.71, 1.22], [7.83, 7.48, 0.34], [7.93, 7.85, 3.57], [6.06, 8.08, 6.29], [4.62, 7.2, 2.43], [1.09, 5.77, 0.15], [8.1, 9.9, 8.72], [6.45, 5.54, 8.5], [8.11, 4.79, 5.56], [9.63, 6.67, 7.97], [4.65, 3.78, 0.45], [2.01, 1.31, 2.37], [0.91, 0.69, 7.48], [2.73, 4.42, 3.27]], "O": [[10.42, 4.38, 10.15], [0.92, 10.12, 5.72], [9.23, 0.72, 4.75], [6.02, 6.67, 10.16], [6.9, 9.27, 10.53], [6.69, 8.53, 8.13], [5.94, 1.9, 0.13], [9.24, 3.64, 4.13], [7.49, 3.63, 8.66], [2.56, 4.74, 7.21], [8.92, 6.14, 4.25], [1.64, 8.2, 3.78], [10.22, 7.69, 6.37], [4.46, 8.68, 3.86], [3.01, 0.33, 3.86], [1.12, 7.79, 0.87], [7.34, 2.79, 5.89], [2.8, 0.31, 7.03], [8.89, 4.92, 1.8], [6.32, 6.83, 4.73], [5.62, 4.76, 6.59], [0.54, 2.3, 6.17], [3.35, 2.82, 1.99], [6.59, 7.3, 2.08], [4.64, 9.43, 6.41], [6.96, 2.0, 3.05], [4.88, 2.2, 7.23], [5.28, 0.18, 1.74], [9.55, 10.38, 7.4], [1.13, 5.19, 2.09], [4.86, 6.91, 7.74], [1.19, 2.7, 3.55], [2.4, 7.58, 6.23], [0.98, 10.38, 9.44], [0.93, 6.39, 8.65], [9.71, 8.71, 3.99], [4.02, 8.2, 0.81], [9.82, 4.8, 6.92], [0.45, 10.36, 1.88], [4.08, 5.29, 1.81], [7.53, 9.89, 2.78], [7.61, 9.12, 5.39], [6.59, 4.25, 0.91], [8.79, 0.38, 10.3], [1.05, 2.57, 8.45], [9.17, 7.75, 1.79], [4.88, 4.41, 9.09], [8.54, 2.34, 1.17], [4.37, 10.19, 9.3], [3.54, 2.29, 9.93], [7.71, 6.31, 6.99], [3.0, 7.9, 9.08], [0.86, 2.08, 0.75], [6.66, 4.39, 4.01], [1.03, 5.28, 4.6], [3.72, 6.09, 4.08], [6.66, 0.56, 7.93], [8.29, 5.87, 9.6], [5.73, 0.7, 4.78], [4.24, 3.53, 4.56], [9.12, 8.18, 9.28], [2.86, 0.11, 0.94], [2.59, 4.64, 10.33]]}}, "density": {"method": "The volume that VASP's r²SCAN+rVV10 gave after the learned potential's quench.", "known_error": "It was 4% from the measured density (root mean square) in 45 oxide glasses and dense films.", "g_per_cm3": 7.69}, "thermal_conductivity": {"method": "Calculated by the harmonic theory of Allen and Feldman, in r²SCAN+rVV10 without spin, by our plane-wave PAW DFT code. That relaxed the cell's atoms again at its volume, to 0.003 eV/Å, and found its force constants by perturbation theory, at 500 eV and Γ. They were interpolated to 4×4×4 wavevectors, with the long-ranged forces of the Born charges. A mode's diffusivity sums its couplings to the others by the heat flux, and we gave that sum's delta function a Gaussian's standard deviation of 1.1 meV, which is four spacings of the lower half of the modes. The modes have Bose–Einstein statistics, and the structure is frozen at every temperature. Anharmonicity, the long free paths of sound waves, any electrons' heat and a film's interfaces are left out.", "known_error": "It usually reads low, and it failed its check on films. For about 55 bulk oxide glasses at room temperature, it gave a median 0.8 of the measured value, and 0.65 to 1.1 for eight in ten. About a quarter of those were measured as diffusivities, which we multiplied by our own heat capacities. For 19 oxide and nitride films the median was 0.8 too, but that range was 0.5 to 1.6, and it predicted the changes between one laboratory's films no better than assuming none. In–Zn and In–Ga–Zn oxides read 0.45 to 0.75, and no oxide of Hf or Zr could be checked. Other temperatures are nearly unchecked, and the cold values can be much lower still, as Si₃N₄'s was at 100 K.", "at_300_k_w_per_m_k": 0.825, "along_x_y_and_z_at_300_k_w_per_m_k": [0.816, 0.801, 0.857], "by_temperature_w_per_m_k": {"100 K": 0.42, "150 K": 0.574, "200 K": 0.686, "250 K": 0.767, "300 K": 0.825, "400 K": 0.897, "500 K": 0.938, "600 K": 0.962}}, "dielectric_response": {"method": "Perturbation theory in r²SCAN+rVV10 by our DFT code, on a shifted 2×2×2 mesh, with the ions' part from the harmonic modes at Γ. One soft mode can dominate that part in a cell.", "known_error": "These weren't themselves checked against measurements. In 356 oxide cells both constants were a median 2% above those of a method in VASP, whose static constant erred by about 25% against measured oxides. That one was 1.6 to 1.8 times too high for five of nine films with much La or Zr, and only 0.4 to 0.6 of the four highest measured constants, those of Nb₂O₅, SrTa₂O₆, LaLuO₃ and a bismuth borate.", "electronic_dielectric_constant": 4.06, "static_dielectric_constant": 17.7, "mean_born_charges_e": {"Ga": 3.1, "Hf": 4.93, "O": -2.29}}, "run_times": ["r²SCAN+rVV10 relaxation, perturbation theory with a field and Allen–Feldman sums in our DFT code (99 atoms): 707 s on 16 vCPUs (AMD EPYC)."]}